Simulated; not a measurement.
{"formula": "Li2PbBeO4", "space_group": "I-4", "property": "relaxed structure and formation energy", "method": {"name": "r²SCAN", "program": "dft", "known_error": "On oxides and halides in our tests, it missed measured formation enthalpies by 0.07 eV per atom and volumes by 1% on average. Its competing phases and elements may have used any of our builds. Put on one zero, their energies agreed within 0.13 meV per atom in nine of ten, but about one magnetic run in fifty ended in another state."}, "notes": ["A learned potential took the relaxation's first steps, and DFT finished it. No distortion of lower symmetry was looked for, except any that an order of spins or orbitals brings, so the crystal may be unstable against one.", "The values with spin–orbit coupling rest on a further run, with no atom moved. All the others leave it out. In our tests on four compounds of Pb, formation energies lay 0.12 eV per atom below measured enthalpies on average without the coupling, and 0.03 below with it.", "The hull is built from a list of measured and predicted phases of these elements, in the same method. Most of those were relaxed by a learned potential and then loosely by DFT, which in a few left the potential's cell as it was.", "Without spin–orbit coupling, which lowers free atoms of Tl, Pb, Bi and Po, the cohesive energy is too high.", "A label such as Li1 counts that element's sites, in the structure's order.", "The formation energy is relative to bcc Li, fcc Pb, hcp Be and O₂ molecules.", "Our list of phases has no other structure of this formula, so none was compared.", "The gap in r²SCAN is typically 20 to 30% too narrow, by our tests."], "values": {"formation_energy_eV_per_atom": -1.874, "energy_above_hull_meV_per_atom": 58, "cohesive_energy_eV_per_atom": 4.52, "band_gap_eV": 2.06, "gap_is_direct": true, "least_direct_gap_eV": 2.06, "density_g_per_cm3": 5.71, "volume_Å3_per_atom": 10.7, "magnetic_order": "none", "formation_energy_with_spin_orbit_eV_per_atom": -1.851, "band_gap_with_spin_orbit_eV": 2.08, "least_direct_gap_with_spin_orbit_eV": 2.08, "dimensions_of_bonding": 3, "is_polar": false, "nearest_neighbours_Å": {"Be–O": 1.66, "Li–O": 1.94, "Pb–O": 2.07}, "neighbours": {"Li1": "4 O at 1.94 Å [LiO₄ tetrahedron, angles 104 to 112°]", "Li2": "4 O at 2.02 Å [LiO₄ tetrahedron, angles 102 to 127°]", "Pb": "4 O at 2.07 Å [PbO₄ tetrahedron]", "Be": "4 O at 1.66 Å [BeO₄ tetrahedron, angles 107 to 114°]", "O": "1 Be at 1.66 Å, 2 Li at 1.94 and 2.02 Å and 1 Pb at 2.07 Å"}, "shortest_distances_of_other_pairs_Å": {"Li–Li": 3.08, "Li–Pb": 3.08, "Li–Be": 3.08, "Pb–Be": 3.08}, "lowest_mixture_of_other_formulas": [{"formula": "Li2PbO3", "space_group": "C2/c", "share_of_atoms": 0.75, "formation_energy_eV_per_atom": -1.583, "structure_is_from": "the Materials Project"}, {"formula": "BeO", "space_group": "P6_3mc", "share_of_atoms": 0.25, "formation_energy_eV_per_atom": -2.978, "structure_is_from": "the Materials Project"}], "energy_above_that_mixture_meV_per_atom": 58}, "structure": {"cell": {"a": 4.514, "c": 8.403}, "sites": [["Li", "2a", 0, 0, 0], ["Li", "2c", 0, 0.5, 0.25], ["Pb", "2b", 0, 0, 0.5], ["Be", "2d", 0, 0.5, 0.75], ["O", "8g", 0.205, 0.2691, 0.8573]], "relaxed_in": "r²SCAN", "before_relaxation": {"source": "a calculated one from the Alexandria database", "space_group": "I-4", "cell": {"a": 4.589, "c": 8.494}, "sites": [["Li", "2a", 0, 0, 0], ["Li", "2c", 0, 0.5, 0.25], ["Pb", "2b", 0, 0, 0.5], ["Be", "2d", 0, 0.5, 0.75], ["O", "8g", 0.2047, 0.2718, 0.8567]]}}, "notes_on_the_results": {"notes": ["Through its 4 O, each Li shares corners with 4 Li (Li–O–Li 102°), 4 Pb and 4 Be. Through its 4 O, Pb shares corners with 8 Li and 4 Be. Through its 4 O, Be shares corners with 8 Li and 4 Pb.", "No moments survive from a start with parallel spins.", "The band gap is direct, at Γ."]}, "run_times": {"relaxation_and_ground_state": ["The learned potential PET-MAD, first guess at the structure, which DFT may not use (8 atoms): 9 s on 4 vCPUs (Intel Xeon).", "r²SCAN single point, 3 runs (8 atoms): from 8 s (5×5×5 k-mesh, spin-polarised) to 17 s (432 k-points) on 4 vCPUs (Intel Xeon), summing to 34 s.", "r²SCAN relaxation (8 atoms, 5×5×5 k-mesh, 7 steps): 18 s on 4 vCPUs (Intel Xeon).", "r²SCAN single point with band energies, 2 runs (8 atoms, 5×5×5 k-mesh): 8 s (bands at 3 k-points) and 10 s (bands at 97 k-points) on 4 vCPUs (Intel Xeon).", "r²SCAN+SOC single point with band energies (8 atoms, 75 k-points, bands at 8 k-points): 17 s on 4 vCPUs (Intel Xeon).", "Together these used 6.4 vCPU-minutes."]}}